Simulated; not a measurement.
{"formula": "LaMg2In3", "space_group": "P6_3/mmc", "property": "electric field gradients and quadrupole couplings", "method": {"name": "r²SCAN", "program": "dft", "known_error": "In our tests on 74 crystals, 83 quadrupole couplings of various elements lay typically 10% from the measured ones, and within 25% four times in five, though small ones can be far off."}, "notes": ["The gradients are for atoms at rest. Vzz is the tensor's principal value of largest size. A coupling is the size of eQVzz/h, for the isotope's tabulated quadrupole moment Q (Stone, IAEA, INDC(NDS)-0833, 2021). A site's number counts its element's sites in the structure's order.", "Spin–orbit coupling is left out, which can move the gradients at and beside In. In our tests it moved some heavy elements' by next to nothing, and Bi's in Bi₂Se₃ by over half."], "caution": "Some of these results are doubtful; see the notes after them.", "values": {"sites": {"La": {"Vzz_1e21_V_per_m2": -1.24, "asymmetry": 0.0, "isotope": "139La", "quadrupole_coupling_size_MHz": 6.19, "highest_NQR_line_MHz": 1.33}, "Mg": {"Vzz_1e21_V_per_m2": 0.7, "asymmetry": 0.0, "isotope": "25Mg", "quadrupole_coupling_size_MHz": 3.39, "highest_NQR_line_MHz": 1.02}, "In1": {"Vzz_1e21_V_per_m2": -4.97, "asymmetry": 0.0, "Vzz_axis": "along c", "isotope": "115In", "quadrupole_coupling_size_MHz": 92.8, "highest_NQR_line_MHz": 15.5}, "In2": {"Vzz_1e21_V_per_m2": 10.5, "asymmetry": 0.0, "Vzz_axis": "along c (towards a neighbouring Mg)", "isotope": "115In", "quadrupole_coupling_size_MHz": 196, "highest_NQR_line_MHz": 32.7}}}, "structure": {"cell": {"a": 5.008, "c": 14.277}, "sites": [["La", "2b", 0, 0, 0.25], ["Mg", "4f", "1/3", "2/3", 0.0934], ["In", "2a", 0, 0, 0], ["In", "4f", "1/3", "2/3", 0.6324]], "relaxed_in": "r²SCAN", "starting_structure": "a calculated one from the Alexandria database"}, "ground_state": {"method": "r²SCAN", "program": "dft", "energy_above_hull_meV_per_atom": 58, "magnetic_order": "none"}, "notes_on_the_results": {"notes": ["By Löwdin's projections, In1's p orbital along the axis of Vzz holds 0.78 electrons, and the two across it 0.80 each on average; In2's p orbital along the axis of Vzz holds 0.76 electrons, and the two across it 0.93 each on average. These counts move charge from anions to cations, so they compare only between sites with like neighbours, and to about 0.03 electron. In our tests an imbalance of under 0.2 electron followed the gradient poorly.", "At La and Mg, a coarser mesh of k-points may change the gradient by up to a quarter, or by 0.04 × 10²¹ V/m² where it is small."]}, "run_times": {"this_property": ["r²SCAN single point with electric field gradients (12 atoms, 845 k-points): 11 s on 16 vCPUs (AMD EPYC).", "r²SCAN single point with electric field gradients (12 atoms, 400 k-points): 22 s on 4 vCPUs (AMD EPYC).", "r²SCAN single point (12 atoms, 400 k-points): 28 s on 4 vCPUs (AMD EPYC).", "Together these used 6.3 vCPU-minutes."]}}